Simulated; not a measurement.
{"formula": "Na2BrCl", "space_group": "R-3m", "property": "spin–orbit splittings at the band edges", "method": {"name": "r²SCAN with spin–orbit coupling", "program": "dft", "known_error": "In our tests on 11 semiconductors with no atom heavier than tellurium, r²SCAN's split-off energies were typically 5% under the measured ones (in Carrier and Wei, arXiv:cond-mat/0403409), while its gaps are usually too narrow, and its spin splittings have had only one test against measurement (Sakano et al., arXiv:1205.3005)."}, "notes": ["The bands, and so the gap, were made self-consistent with spin–orbit coupling, with no atom moved.", "The crystal has an inversion, which with time reversal keeps every level twofold, so no band's spins are split.", "The remaining notes are on the crystal's structure and ground state.", "The gap of a halide in r²SCAN is typically 25 to 35% too narrow, by our tests."], "caution": "Some of these results are doubtful; see the notes after them.", "structure": {"cell": {"a": 4.087, "c": 20.021}, "sites": [["Na", "6c", 0, 0, 0.2457], ["Br", "3a", 0, 0, 0], ["Cl", "3b", 0, 0, 0.5]], "relaxed_in": "r²SCAN", "starting_structure": "a calculated one from the Materials Project"}, "values": {"r²SCAN_gap_without_the_coupling_eV": 5.06, "r²SCAN_gap_with_the_coupling_eV": 4.9, "valence_top_at": "Γ", "conduction_bottom_at": "Γ", "valence_spin_splitting_meV": 0, "valence_spin_splitting_coefficient_α_eV_Å": 0, "conduction_spin_splitting_meV": 0, "conduction_spin_splitting_coefficient_α_eV_Å": 0}, "ground_state": {"method": "r²SCAN", "program": "dft", "energy_above_hull_meV_per_atom": 6, "magnetic_order": "none"}, "notes_on_the_results": {"notes": ["Without the coupling, the valence edge at Γ has three levels within 360 meV. With it, the second pair of levels there lies 221 meV lower than the first, and the third 639 meV lower. The closest fit to one threefold level has a split-off energy of 424 meV. That doesn't count as a value, since levels so far apart may be unrelated, and fit by chance.", "Without the coupling, the conduction edge isn't a threefold level that lies clear of the other bands, so it gets no split-off energy."]}, "run_times": {"this_property": ["r²SCAN+SOC single point with band energies (4 atoms, 108 k-points, with a search for the band edges over many further k-points): 3 s on 16 vCPUs (Intel Xeon)."]}}